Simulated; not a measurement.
{"formula": "PuCBr", "space_group": "C2/m", "property": "magnetic ground state among collinear orders", "method": {"name": "r²SCAN+rVV10", "program": "dft", "known_error": "On compounds of Ce, Yb and the actinides in our tests, it told rightly whether a magnet has a net moment or is an antiferromagnet in 29 of 41, and gave moments to 30 of 43 that have no magnetic order."}, "notes": ["The moments are spins alone, and a site's is that within a sphere whose radius is about 0.4 of its atom's shortest bond.", "The values with spin–orbit coupling rest on a further run, with no atom moved and the spins started along c. All the others leave it out. A small change in an actinide's spin doesn't show that the coupling matters little.", "A partly filled 5f shell has several states in r²SCAN, and a calculation can end in one that is up to 0.1 eV per atom above the lowest, with another gap and another ranking of the magnetic orders. In our tests, r²SCAN's volumes for metals with moments on plutonium ran from 6% too small to 10% too large.", "The moments on plutonium are the spins alone, without the orbital moment, which opposes the spin and is usually as large or larger. The real moments on plutonium, and their order, may be quite different, and in many such metals they vanish. With five 5f electrons plutonium's real moment is about 1 μB at most, and with six it is zero, so a larger spin here doesn't mean a larger real moment.", "The fillings of the 5f orbitals in these states weren't compared, so some of the difference between them may not be a coupling of the spins.", "DFT can miss strong correlation in the 5f bands of plutonium, so the real states at the Fermi level may be quite different.", "The ground state's two gaps alone don't show whether spin–orbit coupling has inverted the bands.", "Without a U, r²SCAN+rVV10 can turn an insulating oxide or halide with moments into a metal.", "r²SCAN+rVV10 can give a metal moments that are too large, or that the real one lacks, and can choose the wrong order."], "caution": "Some of these results are doubtful; see the notes after them.", "values": {"magnetic_order": "antiferromagnetic", "kind_of_order_is_decided_in_this_method": true, "net_moment_μB_per_formula_unit": 0.0, "site_moments_μB": {"Pu": [4.22, -4.22], "C": [0.04, -0.04], "Br": [0.03, -0.03]}, "with_spin_orbit": {"sizes_of_spin_moments_μB": {"Pu": 3.99}}, "without_it_on_the_same_k_points": {"sizes_of_spin_moments_μB": {"Pu": 4.22}}, "list_of_orders": [{"order": "the ground state's order (spins opposed in all of the Pu–Pu pairs at 3.45 Å, none at 3.83 Å, all at 3.87 Å, none at 7.25 Å and none at 7.35 Å)", "energy_meV_per_magnetic_atom": -112}, {"order": "spins opposed in all of the Pu–Pu pairs at 3.45 Å, none at 3.83 Å, all at 3.87 Å, all at 7.25 Å and all at 7.35 Å", "energy_meV_per_magnetic_atom": -111}, {"order": "spins opposed in all of the Pu–Pu pairs at 3.45 Å, none at 3.83 Å, none at 3.87 Å, all at 7.25 Å and none at 7.35 Å", "energy_meV_per_magnetic_atom": -96}, {"order": "spins opposed in all of the Pu–Pu pairs at 3.45 Å, none at 3.83 Å, none at 3.87 Å, none at 7.25 Å and all at 7.35 Å", "energy_meV_per_magnetic_atom": -92}, {"order": "parallel spins", "energy_meV_per_magnetic_atom": 0}]}, "structure": {"cell": {"a": 6.973, "b": 3.716, "c": 10.077, "beta": 93.8}, "sites": [["Pu", "4i", 0.1432, 0, 0.1497], ["C", "4i", 0.4263, 0, 0.0394], ["Br", "4i", 0.1717, 0, 0.6564]], "relaxed_in": "r²SCAN+rVV10", "starting_structure": "a calculated one from the Open Quantum Materials Database"}, "ground_state": {"method": "r²SCAN+rVV10", "program": "dft", "energy_above_hull_meV_per_atom": 0}, "notes_on_the_results": {"notes": ["By their coarse meshes of k-points, the list's energies can be several meV off.", "Spins are opposed in all of the Pu–Pu pairs at 3.51 Å and in none at 3.72 Å. The spins form (001) layers 3.0 to 7.0 Å apart, two up and two down.", "This is the lowest state found from 14 collinear starts. The list's distances and energies, per Pu, are from rougher runs with fewer k-points, on the structure relaxed from parallel spins. With the two compared states relaxed and with the full k-points, this state lies 156 meV per Pu below parallel spins. The list leaves out further states, from −92 up."]}}